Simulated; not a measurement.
{"formula": "NiO2", "space_group": "P-3m1", "property": "dielectric response", "method": {"name": "r²SCAN+U (U = 2.4 eV on Ni) perturbation theory for the field, and r²SCAN+U+rVV10 (U = 2.4 eV on Ni) finite displacements for the vibrations, at 0 K", "program": "dft", "known_error": "In our tests against measurements, in r²SCAN without a U, electronic permittivities over 5, in transition metals' compounds, were typically 16% too high (12 crystals), and static ones under 20 in those compounds were 13% off (10, mostly measured at room temperature)."}, "notes": ["In our tests on crystals that have gaps under 1.5 eV and no Pb or Bi, the electronic permittivity was up to 40% off.", "The indices and the reflectance, at normal incidence, hold well below the gap and above the vibrations, and the polarisability is by Clausius and Mossotti's relation. A single permittivity is a mean over directions, and the single index and the reflectance follow from the mean electronic permittivity. The principal indices are listed lowest first, and the birefringence is their spread.", "Tensors have x along a and y in the plane of a and b, and a Born tensor is that of the atom at its site's listed position, with a row for each direction of the field.", "The listed frequencies are harmonic, at Γ and transverse, with each degenerate set given once. Stability away from Γ wasn't calculated.", "The remaining notes are on the crystal's structure and ground state.", "In a compound of low-spin Fe, Co or Ni without moments, the gap in r²SCAN+U+rVV10 can be too wide as well as too narrow."], "structure": {"cell": {"a": 2.77, "c": 4.35}, "sites": [["Ni", "1a", 0, 0, 0], ["O", "2d", "1/3", "2/3", 0.2171]], "relaxed_in": "r²SCAN+U+rVV10 (U = 2.4 eV on Ni)", "starting_structure": "a guess, made by putting other elements into another crystal's structure, and relaxing or resizing it with learned potentials"}, "values": {"static_permittivity": 12.8, "electronic_permittivity": 9.81, "ionic_permittivity": 2.98, "refractive_index": 3.13, "principal_refractive_indices": [2.044, 3.553, 3.553], "birefringence": 1.509, "reflectance_below_the_gap": 0.266, "electronic_polarisability_Å3_per_formula_unit": 5.15, "static_permittivity_tensor": [[17.1, 0, 0], [0, 17.1, 0], [0, 0, 4.23]], "electronic_permittivity_tensor": [[12.6, 0, 0], [0, 12.6, 0], [0, 0, 4.18]], "born_charges_e": [{"site": "Ni", "mean": 3.12, "tensor": [[4.41, 0, 0], [0, 4.41, 0], [0, 0, 0.55]]}, {"site": "O", "mean": -1.56, "tensor": [[-2.21, 0, 0], [0, -2.21, 0], [0, 0, -0.27]]}], "infrared_active_frequencies_cm-1": [600, 692], "permittivity_that_each_adds": [2.97, 0.02], "other_optical_frequencies_cm-1": [546, 603], "highest_polar_longitudinal_frequency_cm-1": 698}, "ground_state": {"method": "r²SCAN+U+rVV10", "program": "dft", "energy_above_hull_meV_per_atom": 156, "magnetic_order": "none"}, "notes_on_the_results": {"notes": ["Of the 2.98 that the ions add to the mean permittivity, 2.97 comes from the vibration at 600 cm⁻¹ (kinetic energy 65% O and 35% Ni). The polar vibrations' mean frequency, weighted by what each adds and taken over inverse squares, is 600 cm⁻¹.", "The lowest optical vibration's kinetic energy is 100% O, and the highest one's 65% O and 35% Ni.", "The structure's symmetry forbids piezoelectricity.", "The remaining notes are on the crystal's structure and ground state.", "The crystal's relaxation began in space group C2/m with 3 atoms in the primitive cell, and ended within 0.03 Å of the higher symmetry of space group P-3m1."]}, "run_times": {"this_property": ["r²SCAN+U+rVV10 finite-difference Γ-point phonons with their ground state (3 atoms, 480 k-points): 85 s on 16 vCPUs (AMD EPYC).", "r²SCAN+U DFPT permittivity and Born charges with their ground state (3 atoms, 480 k-points, 3,840-point k-mesh for the field's response in a reduced basis, 7,040-point k-mesh for the sum of the electric susceptibility): 5.6 min on 4 vCPUs (AMD EPYC).", "Together these used 45 vCPU-minutes."]}}